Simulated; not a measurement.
{"formula": "Ca2Rh3In", "space_group": "R-3m", "property": "Bader charges", "method": {"name": "r²SCAN, with Bader's analysis of the density", "program": "our DFT code", "known_error": "In our tests on over 100 crystals, our DFT code's and VASP's mean charges of an element differed by 0.01 e in the median, and by about 0.3 e at most, in perchlorates, where our DFT code's match a calculation with all the electrons."}, "notes": ["A Bader charge is not an oxidation state: in a salt it's usually smaller, and in an alloy it also counts how the atoms share the space.", "Our own script averages the atoms' charges, and gives any maximum of the density on a bond between two like atoms of a non-metal or metalloid to those atoms.", "Electrons between the atoms, as in an electride, count as an atom's unless the density has a maximum there."], "structure": {"cell": {"a": 5.566, "c": 12.832}, "sites": [["Ca", "6c", 0, 0, 0.3759], ["Rh", "9d", 0.5, 0, 0.5], ["In", "3a", 0, 0, 0]], "relaxed_in": "r²SCAN", "starting_structure": "a calculated one from the Alexandria database"}, "values": {"mean_charges_e": {"Ca": 1.33, "Rh": -0.92, "In": 0.1}, "mean_basin_volumes_Å3": {"Ca": 13.4, "Rh": 22.8, "In": 19.6}}, "ground_state": {"method": "r²SCAN", "program": "our DFT code", "energy_above_hull_meV_per_atom": 9, "magnetic_order": "none"}, "run_times": {"this_property": ["Our DFT code, r²SCAN single point with Bader charges (6 atoms, 9×9×9 k-mesh): 16 s on 4 vCPUs (AMD EPYC)."]}}